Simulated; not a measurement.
{"material": "amorphous B₅₈Si₁₈Y₁₈Zn₆ oxide", "nominal_atomic_percent": {"B": 22.66, "O": 60.94, "Si": 7.03, "Y": 7.03, "Zn": 2.34}, "how_its_cells_were_made": "The learned potential PET-MAD-S 1.6 cooled 6 melts of about 101 atoms (starting temperature 2900 to 3500 K) at 81 to 96 K/ps, with its pressure corrected to DFT's, to 45% of their starting temperature, and then to 300 K in a few ps. VASP, in r²SCAN+rVV10 without spin, then relaxed each glass's atoms and volume at 0 K. Springs kept the hot anions from pairing. So fast a quench leaves more disorder than a real glass has, and the composition may really crystallise or unmix.", "cell": "Number 4 of 6. One cell's values scatter about the glass's.", "atoms_in_the_cell": {"B": 23, "O": 62, "Si": 7, "Y": 7, "Zn": 3}, "structure": {"method": "A learned potential's quench, last relaxed in r²SCAN+rVV10 by our DFT code.", "cubic_cell_side_angstrom": 10.808, "positions_angstrom": {"B": [[5.92, 4.21, 7.76], [6.01, 1.83, 0.76], [6.4, 1.41, 6.06], [4.17, 7.92, 3.36], [10.57, 2.87, 9.44], [2.95, 2.13, 3.36], [5.09, 1.0, 2.95], [5.1, 7.81, 10.06], [3.28, 3.42, 5.4], [8.74, 3.05, 2.7], [10.73, 6.0, 9.26], [8.7, 0.22, 6.23], [2.15, 4.28, 2.65], [8.46, 8.94, 2.04], [7.95, 6.31, 4.63], [1.61, 4.29, 9.88], [4.74, 8.2, 5.78], [2.13, 8.58, 1.98], [4.42, 6.28, 7.27], [3.18, 10.57, 8.56], [1.4, 1.12, 8.89], [4.19, 5.65, 2.25], [4.61, 2.32, 7.1]], "O": [[0.37, 6.05, 5.49], [2.39, 4.61, 5.55], [4.94, 6.78, 6.15], [0.21, 0.21, 1.48], [5.45, 2.93, 8.03], [9.13, 9.77, 5.98], [5.16, 4.8, 1.8], [7.2, 4.53, 7.75], [6.29, 2.87, 10.77], [3.44, 8.72, 6.12], [2.43, 2.32, 4.64], [7.17, 8.59, 2.22], [5.65, 2.03, 2.09], [8.37, 7.63, 4.54], [4.71, 6.88, 2.63], [7.3, 0.35, 6.03], [0.58, 3.49, 10.36], [0.49, 2.05, 8.5], [9.26, 1.87, 2.18], [10.64, 6.51, 10.54], [8.56, 3.23, 4.02], [5.12, 1.18, 6.51], [2.88, 4.19, 10.17], [1.01, 8.02, 7.22], [8.46, 5.63, 5.7], [7.91, 7.89, 7.82], [9.82, 6.11, 8.3], [1.56, 0.65, 10.15], [9.22, 8.05, 1.27], [2.95, 8.4, 3.06], [4.9, 6.71, 10.78], [2.85, 5.43, 2.34], [6.78, 2.64, 5.7], [5.88, 8.94, 6.41], [2.67, 3.05, 2.37], [4.9, 5.17, 7.93], [0.07, 3.45, 5.69], [8.16, 3.95, 1.83], [5.05, 9.06, 10.63], [4.98, 8.39, 4.35], [2.98, 9.24, 8.62], [3.43, 2.89, 6.76], [2.2, 0.56, 7.9], [6.04, 0.54, 0.31], [4.41, 3.67, 4.63], [3.73, 1.04, 3.11], [7.29, 5.51, 10.44], [10.8, 0.63, 4.07], [6.6, 10.08, 8.77], [3.19, 6.74, 7.78], [2.39, 9.63, 1.13], [8.94, 10.06, 2.72], [0.26, 9.13, 10.47], [4.22, 0.37, 9.18], [9.43, 1.31, 6.56], [1.1, 5.28, 8.95], [5.94, 0.27, 3.63], [5.5, 7.72, 8.72], [9.27, 3.04, 9.31], [7.09, 5.78, 3.7], [0.95, 4.43, 3.3], [1.02, 7.79, 1.79]], "Si": [[6.53, 8.7, 7.88], [10.02, 0.53, 2.7], [10.7, 7.86, 0.61], [0.86, 4.64, 4.91], [1.12, 10.33, 0.39], [5.5, 10.44, 9.92], [2.57, 8.26, 7.38]], "Y": [[7.09, 9.46, 4.44], [4.96, 4.56, 10.3], [8.71, 3.52, 6.28], [0.76, 1.39, 5.87], [6.3, 3.7, 3.68], [9.69, 7.58, 6.39], [6.88, 6.45, 1.59]], "Zn": [[8.15, 3.72, 10.71], [1.57, 5.78, 7.07], [7.87, 6.14, 8.73]]}}, "density": {"method": "The volume that VASP's r²SCAN+rVV10 gave after the learned potential's quench.", "known_error": "It was 4% from the measured density (root mean square) in 45 oxide glasses and dense films.", "g_per_cm3": 2.97}, "thermal_conductivity": {"method": "Calculated by the harmonic theory of Allen and Feldman, in r²SCAN+rVV10 without spin, by our plane-wave PAW DFT code. That relaxed the cell's atoms again at its volume, to 0.003 eV/Å, and found its force constants by perturbation theory, at 500 eV and Γ. They were interpolated to 4×4×4 wavevectors, with the long-ranged forces of the Born charges. A mode's diffusivity sums its couplings to the others by the heat flux, and we gave that sum's delta function a Gaussian's standard deviation of 1.6 meV, which is four spacings of the lower half of the modes. The modes have Bose–Einstein statistics, and the structure is frozen at every temperature. Anharmonicity, the long free paths of sound waves, any electrons' heat and a film's interfaces are left out.", "known_error": "It usually reads low, and it failed its check on films. For about 55 bulk oxide glasses at room temperature, it gave a median 0.8 of the measured value, and 0.65 to 1.1 for eight in ten. About a quarter of those were measured as diffusivities, which we multiplied by our own heat capacities. For 19 oxide and nitride films the median was 0.8 too, but that range was 0.5 to 1.6, and it predicted the changes between one laboratory's films no better than assuming none. In–Zn and In–Ga–Zn oxides read 0.45 to 0.75, and no oxide of Hf or Zr could be checked. Other temperatures are nearly unchecked, and the cold values can be much lower still, as Si₃N₄'s was at 100 K.", "cautions": ["Some of these results are doubtful; see the notes after them."], "at_300_k_w_per_m_k": 0.603, "along_x_y_and_z_at_300_k_w_per_m_k": [0.623, 0.653, 0.532], "by_temperature_w_per_m_k": {"100 K": 0.359, "150 K": 0.455, "200 K": 0.518, "250 K": 0.565, "300 K": 0.603, "400 K": 0.661, "500 K": 0.703, "600 K": 0.734}, "notes_on_the_results": {"cautions": ["In this cell, some interpolated modes away from Γ are imaginary, and are left out."]}}, "dielectric_response": {"method": "Perturbation theory in r²SCAN+rVV10 by our DFT code, on a shifted 2×2×2 mesh, with the ions' part from the harmonic modes at Γ. One soft mode can dominate that part in a cell.", "known_error": "These weren't themselves checked against measurements. In 356 oxide cells both constants were a median 2% above those of a method in VASP, whose static constant erred by about 25% against measured oxides. That one was 1.6 to 1.8 times too high for five of nine films with much La or Zr, and only 0.4 to 0.6 of the four highest measured constants, those of Nb₂O₅, SrTa₂O₆, LaLuO₃ and a bismuth borate.", "electronic_dielectric_constant": 2.62, "static_dielectric_constant": 6.77, "mean_born_charges_e": {"B": 2.27, "O": -1.72, "Si": 3.26, "Y": 3.67, "Zn": 2.04}}, "run_times": ["r²SCAN+rVV10 relaxation, perturbation theory with a field and Allen–Feldman sums in our DFT code (102 atoms): 456 s on 16 vCPUs (AMD EPYC)."]}